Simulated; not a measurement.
{"formula": "Ca2RuAuN", "space_group": "P4/mmm", "property": "Mössbauer parameters", "of": {"nucleus": "99Ru"}, "method": {"name": "r²SCAN", "program": "dft", "known_error": "In our tests its isomer shifts missed 11 measured ones by 0.06 mm/s on average, of a range of 1.9."}, "notes": ["The parameters are for atoms at rest. Velocities are for the γ ray of 89.4 keV. The coupling is eQVzz, for the excited level's tabulated quadrupole moment Q of +231 mb (Stone, IAEA, INDC(NDS)-0833, 2021).", "The isomer shift is against Ru metal, from the density at the nucleus by a straight line that is fitted to the measured shifts of 11 sites. Four of those are complex ions, which we calculated in salts of our own choice. We haven't compared this nucleus's calculated couplings with measured ones.", "Spin–orbit coupling is left out, which can move the gradients at and beside Au. In our tests it moved some heavy elements' by next to nothing, and Bi's in Bi₂Se₃ by over half."], "values": {"sites": {"Ru": {"isomer_shift_mm_per_s": 0.0, "quadrupole_coupling_mm_per_s": -1.66, "Vzz_1e21_V_per_m2": -21.4, "asymmetry": 0, "Vzz_axis": "along c (towards a neighbouring N)"}}}, "structure": {"cell": {"a": 5.016, "c": 3.756}, "sites": [["Ca", "2e", 0, 0.5, 0.5], ["Ru", "1a", 0, 0, 0], ["Au", "1c", 0.5, 0.5, 0], ["N", "1b", 0, 0, 0.5]], "relaxed_in": "r²SCAN", "starting_structure": "a calculated one from the Alexandria database"}, "ground_state": {"method": "r²SCAN", "program": "dft", "energy_above_hull_meV_per_atom": 56, "magnetic_order": "none"}, "notes_on_the_results": {"notes": ["By Löwdin's projections, Ru's d orbitals hold 7.21 electrons, and dxy + dx²−y² − (dxz + dyz)/2 − dz² is +1.03, with z along the axis of Vzz. These counts move charge from anions to cations, so they compare only between sites with like neighbours, and to about 0.03 electron. A positive imbalance makes Vzz more positive, but uneven p orbitals, which aren't counted, often outweigh it."]}, "run_times": {"this_property": ["r²SCAN single point with electric field gradients, 2 runs (5 atoms): 18 s (1,944 k-points) and 28 s (4,312 k-points) on 4 vCPUs (AMD EPYC).", "r²SCAN single point (5 atoms, 882 k-points): 12 s on 4 vCPUs (AMD EPYC).", "Together these used 3.9 vCPU-minutes."]}}